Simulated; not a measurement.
{"formula": "Cu2Al2TeS3", "space_group": "C2", "property": "second-order optical susceptibility", "method": {"name": "r²SCAN perturbation theory to third order, for the electrons at low frequency with the ions held", "program": "The DFT code for the response for the crystal's structure, with our own scripts for the figures over directions", "known_error": "In our tests on 17 crystals with gaps over 1.5 eV in r²SCAN, a main entry was typically 15% from the one measured with infrared light and at worst 3 times it, in NaNO₂, and small entries were far rougher."}, "notes": ["The response has local fields but no excitons, and keeps r²SCAN's own gap, which is about 1.6 eV on its k-mesh, though a mesh can miss the band edges.", "d is half of χ⁽²⁾, in Voigt's notation with x along a, y along b and z normal to both. Symmetry, and Kleinman's at low frequency, gives the entries that aren't listed, and all change sign in the inverted crystal.", "A powder's d is Kurtz and Perry's root mean square over orientations, which ignores phase matching. The largest d is a size, without its sign.", "Copper's filled 3d levels lie too high in r²SCAN, which often makes the gap far too narrow, so the electrons' response may be several times too large.", "The values leave out spin–orbit coupling.", "The remaining notes are on the crystal's structure and ground state.", "r²SCAN puts Cu's and Ag's filled d levels too high, so such a compound's gap is typically 0.6 to 1.1 eV too narrow, and can close."], "structure": {"cell": {"a": 12.073, "b": 5.477, "c": 5.485, "beta": 116.09}, "sites": [["Cu", "4c", 0.1373, 0, 0.8612], ["Al", "4c", 0.1321, 0.5441, 0.4006], ["Te", "2a", 0, 0.2658, 0], ["S", "2b", 0, 0.7727, 0.5], ["S", "4c", 0.25, 0.2785, 0.7402]], "relaxed_in": "r²SCAN", "starting_structure": "a calculated one from the Open Quantum Materials Database"}, "values": {"powder_d_pm_per_V": 7.51, "largest_d_with_pump_and_harmonic_polarised_alike_pm_per_V": 12.7, "light_polarised_for_that_d": "at θ = 79° from z and φ = 47° from x", "d_pm_per_V": {"d22": -9.48, "d16": -8.02, "d14": -2.8, "d23": 1.03}, "refractive_indices_for_light_polarised": {"at θ = 71° from z and φ = 180° from x": 2.595, "along b": 2.599, "at θ = 19° from z and φ = 0° from x": 2.611}, "miller_ratio_pm_per_V": 0.039}, "ground_state": {"method": "r²SCAN", "program": "dft", "energy_above_hull_meV_per_atom": 46, "magnetic_order": "none"}, "notes_on_the_results": {"notes": ["Miller's ratio is the powder's d over the cube of the mean linear susceptibility. The run bounds its own numerical error at 0.02 pm/V in an entry of d, which leaves out the errors of the cutoff and the PAW data.", "The structure was relaxed with older ones."]}, "run_times": {"this_property": ["r²SCAN DFPT Raman tensors and χ⁽²⁾ with their ground state (8 atoms, 5×5×5 k-mesh, further k-points of its own for the field's response): 4.5 min on 16 vCPUs (Intel Xeon)."]}}